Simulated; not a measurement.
{"formula": "Ba4CdRe2O12", "space_group": "R3m", "property": "relaxed structure and formation energy", "method": {"name": "r²SCAN", "program": "dft", "known_error": "On oxides and halides in our tests, it missed measured formation enthalpies by 0.07 eV per atom and volumes by 1% on average. Its competing phases and elements may have used any of our builds. Put on one zero, their energies agreed within 0.13 meV per atom in nine of ten, but about one magnetic run in fifty ended in another state."}, "notes": ["A learned potential took the relaxation's first steps, and DFT finished it. No distortion of lower symmetry was looked for, except any that an order of spins or orbitals brings, so the crystal may be unstable against one.", "The values with spin–orbit coupling rest on a further run, with no atom moved. All the others leave it out.", "The hull is built from a list of measured and predicted phases of these elements, in the same method. Most of those were relaxed by a learned potential and then loosely by DFT, which in a few left the potential's cell as it was.", "In our tests the cohesive energies of 22 transition metals missed by 0.4 eV per atom on average, and a compound carries its elements' errors in proportion.", "A label such as Ba1 counts that element's sites, in the structure's order.", "The formation energy is relative to bcc Ba, hcp Cd, hcp Re and O₂ molecules.", "Our list of phases has no other structure of this formula, so none was compared.", "The gap of an oxide of Zn, Cd, In or tetravalent Sn in r²SCAN is often half the real one."], "values": {"formation_energy_eV_per_atom": -2.428, "energy_above_hull_meV_per_atom": 0, "cohesive_energy_eV_per_atom": 5.5, "band_gap_eV": 2.36, "gap_is_direct": true, "least_direct_gap_eV": 2.36, "density_g_per_cm3": 7.08, "volume_Å3_per_atom": 15.14, "magnetic_order": "none", "formation_energy_with_spin_orbit_eV_per_atom": -2.42, "band_gap_with_spin_orbit_eV": 2.31, "least_direct_gap_with_spin_orbit_eV": 2.31, "dimensions_of_bonding": 3, "is_polar": true, "nearest_neighbours_Å": {"Re–O": 1.81, "Cd–O": 2.17, "Ba–O": 2.72}, "neighbours": {"Ba1 and Ba2": "12 O at 2.78 to 3.21 Å", "Ba3": "12 O (3 at 2.72, 6 at 2.93 and 3 at 3.12 Å) [BaO₁₂ anticuboctahedron]", "Ba4": "12 O (3 at 2.81, 6 at 2.93 and 3 at 3.41 Å) [BaO₁₂ cuboctahedron]", "Cd": "6 O (3 at 2.17 and 3 at 2.31 Å) [CdO₆ octahedron, angles 70 to 96°]", "Re1 and Re2": "6 O at 1.81 to 1.96 Å [ReO₆ octahedron, angles 85 to 97°]", "O1 and O2": "1 Re at 1.81 to 1.82 Å and 4 Ba at 2.78 to 3.12 Å", "O3": "1 Re at 1.96 Å, 1 Cd at 2.31 Å (Re–O–Cd 87°) and 4 Ba (1 at 2.72, 2 at 2.94 and 1 at 3.41 Å)", "O4": "1 Re at 1.93 Å, 1 Cd at 2.17 Å (Re–O–Cd 172°) and 4 Ba (2 at 2.93, 1 at 2.97 and 1 at 3.21 Å)"}, "shortest_distances_of_other_pairs_Å": {"Cd–Re": 2.96, "Ba–Re": 3.46, "Ba–Cd": 3.57}, "lowest_mixture_of_other_formulas": [{"formula": "Ba16Re6O37", "space_group": "C2/m", "share_of_atoms": 0.717, "formation_energy_eV_per_atom": -2.635, "structure_is_from": "the Materials Project"}, {"formula": "BaRe2O8", "space_group": "P31m", "share_of_atoms": 0.178, "formation_energy_eV_per_atom": -2.205, "structure_is_by_analogy": true}, {"formula": "CdO", "space_group": "Fm-3m", "share_of_atoms": 0.105, "formation_energy_eV_per_atom": -1.257, "structure_is_from": "the Materials Project"}], "energy_above_that_mixture_meV_per_atom": -14}, "structure": {"cell": {"a": 5.853, "c": 29.083}, "sites": [["Ba", "3a", 0, 0, 0], ["Ba", "3a", 0, 0, 0.1553], ["Ba", "3a", 0, 0, 0.411], ["Ba", "3a", 0, 0, 0.5779], ["Cd", "3a", 0, 0, 0.8721], ["Re", "3a", 0, 0, 0.2849], ["Re", "3a", 0, 0, 0.7705], ["O", "9b", 0.152, 0.848, 0.3178], ["O", "9b", 0.1559, 0.8441, 0.7394], ["O", "9b", 0.1825, 0.8175, 0.4793], ["O", "9b", 0.1843, 0.8157, 0.9101]], "relaxed_in": "r²SCAN", "before_relaxation": {"source": "a guess, made by putting other elements into another crystal's structure, and relaxing or resizing it with learned potentials", "space_group": "R3m", "cell": {"a": 5.844, "c": 29.081}, "sites": [["Ba", "3a", 0, 0, 0], ["Ba", "3a", 0, 0, 0.1558], ["Ba", "3a", 0, 0, 0.4109], ["Ba", "3a", 0, 0, 0.5776], ["Cd", "3a", 0, 0, 0.8722], ["Re", "3a", 0, 0, 0.285], ["Re", "3a", 0, 0, 0.7714], ["O", "9b", 0.1522, 0.8478, 0.3181], ["O", "9b", 0.1561, 0.8439, 0.7401], ["O", "9b", 0.182, 0.818, 0.4798], ["O", "9b", 0.1841, 0.8159, 0.9104]]}}, "notes_on_the_results": {"notes": ["Through its 12 O, each Ba shares faces with 7 Ba, 0 to 3 Cd and 3 to 4 Re, and corners with 9 Ba, 0 to 3 Cd and 0 to 3 Re. Through its 6 O, Cd shares faces with 7 Ba and 1 Re, and corners with 3 Ba and 3 Re. Through its 6 O, Re1 shares faces with 8 Ba, and corners with 3 Cd. Through its 6 O, Re2 shares faces with 6 Ba and 1 Cd, and corners with 6 Ba.", "The relaxed crystal is itself among the listed phases, one built by analogy with a form of Ba₄NiRe₂O₁₂.", "No moments survive from a start with parallel spins.", "The band gap is direct, at the zone-boundary point k = (0, 0.5, 1). Here k is in the reciprocal axes of the conventional cell."]}, "run_times": {"relaxation_and_ground_state": ["The learned potential PET-MAD, first guess at the structure, which DFT may not use (19 atoms): 8 s on 4 vCPUs (Intel Xeon).", "r²SCAN single point, 3 runs (19 atoms): from 16 s (25 k-points) to 31 s (32 k-points, spin-polarised) on 4 vCPUs (Intel Xeon), summing to 72 s.", "r²SCAN relaxation (19 atoms, 32 k-points, 6 steps): 29 s on 4 vCPUs (Intel Xeon).", "r²SCAN single point with band energies (19 atoms, 32 k-points, bands at 40 k-points): 9 s on 16 vCPUs (Intel Xeon).", "r²SCAN single point with band energies (19 atoms, 32 k-points, bands at 18 k-points): 15 s on 4 vCPUs (Intel Xeon).", "r²SCAN+SOC single point with band energies (19 atoms, 25 k-points, bands at 8 k-points): 15 s on 16 vCPUs (AMD EPYC).", "Together these used 15 vCPU-minutes."]}}